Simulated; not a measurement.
{"formula": "Na2BiPuSe4", "space_group": "P2/m", "property": "a calculation that gave no result", "of": {"calculation": "an absorption spectrum", "settings": {"gap": "HSE06", "wavelength": 589, "thickness": 500}}, "method": {"name": "an absorption spectrum, for the crystal as relaxed in r²SCAN+rVV10", "program": "dft"}, "notes": ["The remaining notes are on the crystal's structure and ground state.", "A partly filled 5f shell has several states in r²SCAN, and a calculation can end in one that is up to 0.1 eV per atom above the lowest, with another gap and another ranking of the magnetic orders.", "The ground state leaves out spin–orbit coupling, which may narrow its gap.", "The ground state's two gaps alone don't show whether spin–orbit coupling has inverted the bands.", "With moments on an open 5f shell, the gap in r²SCAN+rVV10 was typically one to two thirds of HSE06's in our tests, both without spin–orbit coupling, which may narrow them.", "With spin–orbit coupling a gap in r²SCAN+rVV10 is usually too narrow, unless the bands are inverted, so it needn't be nearer the real one than the gap without.", "r²SCAN+rVV10 can choose the wrong magnetic order, or give one to a crystal that really has none."], "caution": "The crystal's structure or ground state is in some doubt; see the notes after the results.", "structure": {"cell": {"a": 7.277, "b": 4.223, "c": 7.303, "beta": 109.59}, "sites": [["Na", "1a", 0, 0, 0], ["Na", "1e", 0.5, 0.5, 0], ["Bi", "1f", 0, 0.5, 0.5], ["Pu", "1g", 0.5, 0, 0.5], ["Se", "2m", 0.2489, 0, 0.7405], ["Se", "2n", 0.2555, 0.5, 0.2615]], "relaxed_in": "r²SCAN+rVV10", "starting_structure": "a calculated one from the Alexandria database"}, "ground_state": {"method": "r²SCAN+rVV10", "program": "dft", "energy_above_hull_meV_per_atom": 0, "magnetic_order": "ferromagnetic"}, "notes_on_the_results": {"notes": ["The electrons settled in another state when the spectrum was calculated.", "The remaining notes are on the crystal's structure and ground state.", "The ground state's moments on plutonium are the spins alone, without the orbital moments that spin–orbit coupling brings. The real moments on plutonium, and their order, may be quite different, or they may vanish."]}, "run_times": {"this_calculation": ["r²SCAN+rVV10 single point with independent-particle optics (8 atoms, 240 k-points, 1 k-point for the optics, 25 empty bands, spin-polarised): 2.6 min on 16 vCPUs (Intel Xeon)."]}}